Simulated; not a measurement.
{"formula": "Mo5C2", "space_group": "C2/c", "property": "orbital make-up of the electronic states", "method": {"name": "r²SCAN, with Löwdin's projections of the states", "program": "our DFT code", "known_error": "In our tests on 61 crystals, our DFT code and VASP agreed within 0.05 eV on a centre and 1 point on a share nine times in ten, but another choice of orbitals often changes a share by 10 to 60% of itself, and typically moves a centre by 0.1 eV, or by 0.3 for an early metal's d and 0.7 for a metal's p."}, "notes": ["Our DFT code projects the states on free atoms' orbitals, made orthogonal by Löwdin's method, and our own script averages over energy, so counts and shares are approximate.", "A shell's centre is the mean energy of the middle 80% of its filled states, over all its element's atoms, and its marks are the means around their 10% and 90% points. Its count includes its share of the bonds, so a formally empty shell has one too.", "Energies are from the Fermi level, and states are counted down to −17 eV. A shell may have gaps between its marks, so its centre is a mean and needn't be a level. Weight in a distant band can pull a mark far out, and the centre too.", "Densities of states are of both spins, and are converged to about 5%, except beside narrow peaks and in dips. Those at the Fermi level are averaged over about 0.1 eV, so beside a steep edge they take in its tail.", "The rest of the states lies in shells that aren't named, such as most elements' outer s, or in no orbital, as between the atoms. Most metals' empty p shells aren't projected on, so their neighbours' counts and shares take in part of that weight."], "values": {"filled_shells": {"Mo 4d": {"electrons_per_atom": 5.1, "centre_eV": -3.03, "lower_mark_eV": -6.8, "upper_mark_eV": -0.7}, "C 2p": {"electrons_per_atom": 3.2, "centre_eV": -5.32, "lower_mark_eV": -6.8, "upper_mark_eV": -2.7}}, "states_at_the_fermi_level_per_eV_per_atom": 0.6, "mean_states_per_eV_per_atom_in_ranges_from_the_fermi_level": {"−1.5 to 0 eV": 0.63, "−0.3 to 0 eV": 0.64, "0 to 0.3 eV": 0.6, "0 to 1.5 eV": 0.66}, "shares_at_the_fermi_level_percent": {"Mo 4d": 91, "C 2p": 4, "the rest": 5}, "states_at_the_fermi_level_per_eV_per_atom_of_its_element": {"Mo 4d": 0.76, "C 2p": 0.082}}, "structure": {"cell": {"a": 13.029, "b": 5.188, "c": 5.544, "beta": 104.67}, "sites": [["Mo", "4e", 0, 0.0795, 0.25], ["Mo", "8f", 0.097, 0.4077, 0.9325], ["Mo", "8f", 0.1978, 0.0915, 0.6526], ["C", "8f", 0.149, 0.2528, 0.2929]], "relaxed_in": "r²SCAN", "starting_structure": "a calculated one from the Alexandria database"}, "ground_state": {"method": "r²SCAN", "program": "our DFT code", "energy_above_hull_meV_per_atom": 51, "magnetic_order": "none"}, "notes_on_the_results": {"notes": ["Within 1.5 eV of the Fermi level the density of states, per eV and atom and averaged over about 0.1 eV, is highest (0.85) at the upper end of that range. Within 1.5 eV of the Fermi level it is lowest (0.53) at −0.50 eV."]}, "run_times": {"this_property": ["Our DFT code, r²SCAN single point with density of states (14 atoms, 448 k-points, 2,352-point k-mesh for the density of states): 70 s on 16 vCPUs (AMD EPYC)."]}}